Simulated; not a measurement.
{"formula": "C12H8N2O4Zn", "space_group": "Fdd2", "property": "band gap", "method": {"name": "HSE06, without phonons or spin–orbit coupling, but for the values that name the coupling", "program": "dft"}, "notes": ["Coordinates of k are in the reciprocal axes of the conventional cell."], "structure": {"cell": {"a": 12.636, "b": 19.522, "c": 8.938}, "sites": [["N", "16b", 0.0919, 0.0616, 0], ["H", "16b", -0.0005, 0.1475, 0.0349], ["H", "16b", 0.0269, 0.0759, 0.5079], ["H", "16b", 0.0545, 0.2319, 0.209], ["H", "16b", 0.1166, 0.2245, 0.8846], ["Zn", "8a", 0, 0, 0.1356], ["C", "16b", 0.0025, 0.3244, 0.1005], ["C", "16b", 0.0248, 0.3935, 0.0784], ["C", "16b", 0.071, 0.1286, 0.9816], ["C", "16b", 0.0708, 0.2856, 0.1877], ["C", "16b", 0.0938, 0.2088, 0.5366], ["C", "16b", 0.1135, 0.4209, 0.1479], ["O", "16b", 0.1058, 0.4263, 0.6858], ["O", "16b", 0.1211, 0.2667, 0.5819]], "relaxed_in": "r²SCAN+rVV10", "starting_structure": "a measured one from the Crystallography Open Database"}, "values": {"band_gap_eV": 4.73, "gap_type": "indirect, but nearly direct", "valence_top_at": "Γ", "conduction_bottom_at": "zone-boundary point k = (0, 1, 0)", "least_direct_gap_eV": 4.74, "least_direct_gap_at": "Γ", "band_gap_with_spin_orbit_eV": 4.73}, "ground_state": {"method": "r²SCAN+rVV10", "program": "dft", "energy_above_hull_meV_per_atom": 208, "band_gap_eV": 3.36, "magnetic_order": "none"}, "notes_on_the_results": {"notes": ["Spin–orbit coupling doesn't change the gap in r²SCAN on this structure, and so is taken not to change HSE06's.", "The remaining notes are on the crystal's structure and ground state.", "Its volume ends 6% smaller than in the measured structure from which it began. The calculation leaves out thermal and zero-point expansion."], "on_the_method": {"known_error": "In our tests on crystals other than halides to which it gave 4 to 6 eV, HSE06 missed 14 measured band gaps by 0.4 eV on average, nearly always too narrow, and 28 edges of absorption by as much, either way."}}, "run_times": {"this_property": ["HSE06 single point with band energies (54 atoms, 15 k-points, bands at 4 k-points): 61 s on 16 vCPUs (AMD EPYC).", "r²SCAN single point, 2 runs (54 atoms): 12 s (3×3×3 k-mesh) and 22 s (75 k-points) on 16 vCPUs (AMD EPYC).", "r²SCAN single point with band energies, 2 runs (54 atoms, 3×3×3 k-mesh): 19 s (bands at 18 k-points) and 34 s (bands at 54 k-points) on 16 vCPUs (AMD EPYC).", "r²SCAN+SOC single point with band energies (54 atoms, 3×3×3 k-mesh, with a search for the band edges over many further k-points): 1.7 min on 16 vCPUs (AMD EPYC).", "Together these used 67 vCPU-minutes.", "Of these, the runs added for a study of the band edges with spin–orbit coupling (methods run: r²SCAN, r²SCAN+SOC) used 51 vCPU-minutes.", "A calculation may also rest on runs that weren't added for it."]}}